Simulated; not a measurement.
{"formula": "Ti2Pd2InBi", "space_group": "I-42d", "property": "band gap under pressure", "method": {"name": "r²SCAN, from cells of slightly less and more volume with the shape and atoms relaxed, at 0 K", "program": "dft", "known_error": "In our tests of r²SCAN on nine mostly stiff crystals without moments, the gap's dE/d ln V was on average 1.0 eV from the measured one and its dE/dP 7 meV per GPa, though a soft crystal's error per GPa can be many times that."}, "notes": ["The slopes leave out spin–orbit coupling, which can change them.", "The remaining notes are on the crystal's structure and ground state.", "Without spin–orbit coupling, the gap in r²SCAN of a compound of Pb, Bi or Po can be far wider than the real one, as it is in PbTe and Bi₂Te₃."], "caution": "Some of these results are doubtful; see the notes after them.", "values": {"gap_slope_with_pressure_meV_per_GPa": 5.0, "gap_slope_with_log_volume_eV": -0.59, "least_direct_gap_slope_with_log_volume_eV": -0.59, "hydrostatic_bulk_modulus_GPa": 118}, "structure": {"cell": {"a": 6.236, "c": 12.52}, "sites": [["Ti", "8c", 0, 0, 0.2439], ["Pd", "8d", 0.2456, 0.25, 0.125], ["In", "4a", 0, 0, 0], ["Bi", "4b", 0, 0, 0.5]], "relaxed_in": "r²SCAN", "starting_structure": "a calculated one from the Open Quantum Materials Database"}, "ground_state": {"method": "r²SCAN", "program": "dft", "energy_above_hull_meV_per_atom": 31, "band_gap_eV": 0.48, "band_gap_with_spin_orbit_eV": 0.46, "magnetic_order": "none"}, "notes_on_the_results": {"notes": ["With 2% less and more volume (steps of 0.02 in ln V), and the shape and atoms relaxed, the pressure changes by +2.48 and −2.25 GPa, which is a bulk modulus of 118 GPa. Each 1% of volume changes a by 0.32% and c by 0.36%.", "The r²SCAN gap changes by +12 meV when squeezed and by −12 meV when stretched, so dE/d ln V is −0.59 eV and dE/dP is 5.0 meV per GPa.", "The gap stays direct, so the least direct gap has nearly the same slope.", "A slope of under 1 eV in the volume is within the method's error, so even its sign is unsure."]}, "run_times": {"this_property": ["r²SCAN relaxation in a fixed cell, 5 runs (12 atoms, 147 k-points): from 9 s (3 steps) to 21 s (4 steps) on 16 vCPUs (AMD EPYC), summing to 69 s.", "r²SCAN single point with band energies, 3 runs (12 atoms, 5×5×5 k-mesh, bands at 31 k-points): 25 to 28 s each on 4 vCPUs (AMD EPYC), summing to 78 s.", "Together these used 24 vCPU-minutes."]}}